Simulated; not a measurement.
{"formula": "AgIn4GaSe8", "space_group": "P-42m", "property": "large polarons", "method": {"name": "r²SCAN+rVV10, by Fröhlich's model and Feynman's solution of it, from the band masses, the Born charges and the vibrations at Γ, with the response to a field in r²SCAN", "program": "dft", "known_error": "In our tests on six simple semiconductors and halides, the electrons' coupling lay within 20% of the value that follows from measurements in five (listed by Devreese, arXiv:cond-mat/0004497) and was half of it in CuCl (whose measured phonon we took from memory), and holes, edges of d or f bands and compounds of Pb, Bi or Po weren't tested."}, "notes": ["Spin–orbit coupling is left out. Where an edge is made of the levels of In or Se, other than s levels, it can change that carrier's mass severalfold, and the other values change with the mass.", "Masses are in electron masses, at the polar phonons' energy from each band edge, and α is the Fröhlich coupling. The model leaves out short-range forces, which can trap a carrier whatever its α.", "The remaining notes are on the crystal's structure and ground state.", "r²SCAN+rVV10 puts Cu's and Ag's filled d levels too high, so such a compound's gap is typically 0.6 to 1.1 eV too narrow, and can close."], "caution": "Some of these results are doubtful; see the notes after them.", "structure": {"cell": {"a": 5.795, "c": 11.533}, "sites": [["Ag", "1a", 0, 0, 0], ["In", "4m", 0, 0.5, 0.2522], ["Ga", "1b", 0.5, 0.5, 0.5], ["Se", "4n", 0.2401, 0.2401, 0.3986], ["Se", "4n", 0.2731, 0.2731, 0.8795]], "relaxed_in": "r²SCAN+rVV10", "starting_structure": "a calculated one, made by putting other elements into a structure from the Materials Project or the Crystallography Open Database and relaxing it with the learned potential PET-OMat"}, "values": {"electron_frohlich_coupling": null, "electron_polaron_binding_meV": null, "electron_polaron_mass_m_e": null, "hole_frohlich_coupling": null, "hole_polaron_binding_meV": null, "hole_polaron_mass_m_e": null, "mean_longitudinal_polar_phonon_meV": null}, "ground_state": {"method": "r²SCAN+rVV10", "program": "dft", "energy_above_hull_meV_per_atom": 11, "magnetic_order": "none"}, "notes_on_the_results": {"notes": ["A polar vibration is so soft that the coupling depends on small errors in the forces. The lowest polar one lies at 32 cm⁻¹, and its kinetic energy is 48% Ag, 40% Se and 11% In. Adding (2.5 meV)² to the square of each vibration's energy changes the coupling by more than our limit of 8%.", "ε∞ is 7.18 and ε₀ is 11.0, and 1/ε∞ − 1/ε₀, as a mean over directions, is 0.0482. The longitudinal polar modes that screen most lie between 6 and 31 meV. One mean stands for them only roughly. Of all this, only ε∞ counts as a value.", "Electrons, at Γ: the conductivity mass is 0.14, and α uses ⟨√m⟩² = 0.14. Summed over the polar modes, α is 0.50, and with a mean phonon of 19 meV the length √(ħ/2mω) is 38.0 Å. The polaron is bound by 9.7 meV, and its mass is 0.15. None of these numbers for the electrons counts as a value, since they rest on that soft vibration.", "Holes, at A: the conductivity mass is 1.4, and α uses ⟨√m⟩² = 1.8, over 2 bands. Summed over the polar modes, α is 1.80, and with a mean phonon of 19 meV the length √(ħ/2mω) is 10.4 Å. The polaron is bound by 35.6 meV, and its mass is 2.1. With the band's anisotropy, the coupling is taken to add to the polaron's mass as α = 2.32 would in a round band. The bands' mixing, which is left out, would make the polaron heavier. By direction and band, the masses run from about 0.36 to 6.8 or more, so one mass stands for them only roughly. Another valley at Γ, 0.12 eV further from the gap, is left out. None of these numbers for the holes counts as a value, since they rest on that soft vibration.", "With so narrow a calculated gap, ε∞ and a light band's mass can be far off, and the polarons' values with them."]}, "run_times": {"this_property": ["r²SCAN+rVV10 finite-difference Γ-point phonons with their ground state (14 atoms, 64 k-points): 2.0 min on 16 vCPUs (AMD EPYC).", "r²SCAN DFPT permittivity and Born charges with their ground state (14 atoms, 64 k-points, 216-point k-mesh for the density and further k-points of its own for the field's response): 4.1 min on 4 vCPUs (AMD EPYC 9R45).", "r²SCAN+rVV10 single point with band energies, 2 runs (14 atoms, 64 k-points, bands at 49 k-points): 19 to 28 s each on 16 vCPUs (AMD EPYC).", "r²SCAN+rVV10 single point with band energies, 2 runs (14 atoms, 64 k-points, bands at 3 k-points): 19 s each on 4 vCPUs.", "Together these used 64 vCPU-minutes."]}}